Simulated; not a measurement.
{"formula": "Li6Hf2ZrN6", "space_group": "P-31m", "property": "refractive index and optical absorption", "method": {"name": "r²SCAN by independent particles, moved to HSE06's gap, without excitons, local fields, phonons or spin–orbit coupling", "program": "dft", "known_error": "In our tests on 54 crystals with direct gaps over 1.2 eV, it missed the refractive index measured below the gap by 3% on average, while Abbe numbers were about a quarter too high, and absorption near the edge was often only half the measured."}, "notes": ["The onsets share the error of HSE06's gap. In our tests on 150 semiconductors to which it gave 1 to 4 eV, HSE06 missed the measured gap by 0.3 eV on average, and was up to about 1 eV too narrow in ionic ones.", "Coordinates of k are in the reciprocal axes of the conventional cell.", "The remaining notes are on the crystal's structure and ground state.", "The gap in r²SCAN is typically 20 to 30% too narrow, by our tests."], "structure": {"cell": {"a": 5.639, "c": 5.424}, "sites": [["Li", "6k", 0.3335, 0, 0.3838], ["Hf", "2c", "1/3", "2/3", 0], ["Zr", "1a", 0, 0, 0], ["N", "6k", 0.3354, 0, 0.7779]], "relaxed_in": "r²SCAN", "starting_structure": "a calculated one, made by putting other elements into a structure from the Materials Project or the Crystallography Open Database and relaxing it with the learned potential PET-OMat"}, "values": {"refractive_index_at_long_wavelengths": 2.5, "electronic_permittivity": 6.23, "refractive_index_at_589_nm": 2.63, "refractive_index_at_589_nm_by_polarisation": {"across c": 2.74, "along c": 2.42}, "birefringence_at_long_wavelengths": 0.262, "birefringence_at_589_nm": 0.323, "abbe_number": 14, "onset_of_direct_absorption_at_1_per_μm_eV": 3.69, "onset_above_band_gap_eV": 0.82, "onset_of_direct_absorption_at_10_per_μm_eV": 3.79, "direct_absorption_at_589_nm_per_μm": 0, "efficiency_of_an_ideal_solar_cell_0.5_μm_thick_by_direct_absorption_percent": 0.5}, "ground_state": {"method": "r²SCAN", "program": "dft", "energy_above_hull_meV_per_atom": 1, "magnetic_order": "none"}, "notes_on_the_results": {"notes": ["Every transition is moved up by 0.71 eV, which makes the least direct gap 3.52 eV, as in HSE06. The band gap in HSE06 is 2.86 eV, and without phonons nothing is absorbed between the two.", "The transition across r²SCAN's least direct gap, at a point near k = (0.46, 0, 0), is forbidden or nearly so: its Kane energy 2|p|²/m is under 0.01 eV. The first transition at that point whose mean Kane energy is 1 eV or more lies 0.79 eV higher.", "The polarisations' onsets lie close together: their spread, from where one reaches 1 per μm to where all do, is 0.06 eV.", "Up to 11 eV, the mean ε₂, smoothed by 0.1 eV, has peaks of 14 at 4.6 eV and 7.7 at 9.3 eV.", "Sunlight (AM1.5G) offers 2.7 mA/cm² above the band gap of 2.86 eV, of which a film 500 nm thick on a mirror, with no reflection at its front, absorbs 0.2 by direct transitions. With only the radiative loss of a perfect absorber with that gap, a film's efficiency would be 0.5%. With so indirect a gap a real film also absorbs with a phonon's help, as silicon does, and could be far more efficient."]}, "run_times": {"this_property": ["HSE06 single point with band energies (15 atoms, 80 k-points, bands at 3 k-points): 20 s on 16 vCPUs (AMD EPYC).", "r²SCAN single point with independent-particle optics (15 atoms, 5×5×5 k-mesh, 108 bands, k·p interpolation between the k-points): 39 s on 4 vCPUs (Intel Xeon).", "r²SCAN single point with independent-particle optics (15 atoms, 5×5×5 k-mesh, 1 k-point for the optics, 37 empty bands): 11 s on 4 vCPUs (Intel Xeon).", "Together these used 8.7 vCPU-minutes."]}}